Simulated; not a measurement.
{"formula": "Li2PbRuCl8", "space_group": "P-1", "property": "effective masses", "method": {"name": "r²SCAN+rVV10 without spin–orbit coupling or phonons, as the bare bands' conductivity masses, averaged over each edge's carriers at 300 K", "program": "The DFT code and BoltzTraP2 26.3.1"}, "notes": ["A carrier's mass is the harmonic mean over directions.", "The distance to the next band is the least at one k-point, among the states within 0.1 eV of the edge.", "Spin–orbit coupling on its heavy atoms can change the masses markedly.", "The moments are held in their order, which a real crystal may have lost at 300 K. Another order, even of nearly the same energy, can halve or double a heavy mass.", "Values are capped at 50 mₑ. A heavier mass is only rough, and the interpolation's noise can make it far too light.", "The remaining notes are on the crystal's structure and ground state.", "Without a U, the gap in r²SCAN+rVV10 of a compound with moments on an open d shell can be several times too narrow.", "The magnetic orders were compared without spin–orbit coupling, which is strong on Ru, and can change which is lowest.", "r²SCAN+rVV10 can choose the wrong magnetic order, or give one to a crystal that really has none."], "caution": "Some of these results are doubtful; see the notes after them.", "structure": {"cell": {"a": 6.116, "b": 6.322, "c": 8.067, "alpha": 67.8, "beta": 89.27, "gamma": 79.83}, "sites": [["Li", "2i", 0.4675, 0.3212, 0.1938], ["Pb", "1a", 0, 0, 0], ["Ru", "1b", 0, 0, 0.5], ["Cl", "2i", 0.076, 0.2715, 0.2177], ["Cl", "2i", 0.1423, 0.2128, 0.6407], ["Cl", "2i", 0.3462, 0.7751, 0.5193], ["Cl", "2i", 0.4339, 0.7256, 0.0734]], "relaxed_in": "r²SCAN+rVV10", "starting_structure": "a calculated one from the Alexandria database"}, "values": {"electron_mass_mₑ": 5.4, "electron_masses_by_direction_mₑ": {"along c": 1.9, "at 18° from [1−10]": 33, "at 15° from [110]": "over 50"}, "electron_density_of_states_mass_mₑ": 8.1, "effective_density_of_conduction_states_at_300_K_per_cm3": 5.7e+20, "distance_to_the_next_conduction_band_of_its_spin_eV": 0.14, "hole_mass_mₑ": 4.4, "hole_masses_by_direction_mₑ": {"along c": 1.5, "at 6° from the normal to the ac plane": 40, "at 5° from the normal to the bc plane": "over 50"}, "hole_density_of_states_mass_mₑ": 7.5, "effective_density_of_valence_states_at_300_K_per_cm3": 5.1e+20, "distance_to_the_next_valence_band_of_its_spin_eV": 0.3}, "ground_state": {"method": "r²SCAN+rVV10", "program": "dft", "energy_above_hull_meV_per_atom": 59, "magnetic_order": "antiferromagnetic"}, "notes_on_the_results": {"notes": ["Electrons: 1.95 mₑ along c, 32.7 at 18° from [1−10] and 130 at 15° from [110], with a harmonic mean of 5.44. Their density-of-states mass, with all bands and valleys, is 8.05 mₑ. At the edge's own wavevector, the next band of its spin lies 0.22 eV higher. Among the states within 0.1 eV of the edge, that vertical distance falls to about 0.14 eV.", "Holes: 1.53 mₑ along c, 39.9 at 6° from the normal to the ac plane and 110 at 5° from the normal to the bc plane, with a harmonic mean of 4.37. Their density-of-states mass, with all bands and valleys, is 7.48 mₑ. At the edge's own wavevector, the next band of its spin lies 0.36 eV lower. Among the states within 0.1 eV of the edge, that vertical distance falls to about 0.30 eV.", "The gap of these bands, 0.32 eV, is well under HSE06's, 1.44, so their edges may be other states than the real ones, or have other shapes.", "The magnetic cell is twice as large as the crystal's primitive cell. That folds the bands, so the next band can be the same one, brought from another wavevector."], "on_the_method": {"known_error": "We have no test on magnets or on bands as narrow as its electrons' and holes', whose masses depend strongly on the functional, and whose real carriers often hop as small polarons."}}, "run_times": {"this_property": ["r²SCAN+rVV10 single point with band energies, 5 runs (24 atoms, 72 k-points, spin-polarised): from 34 s (bands at 53 k-points) to 91 s (bands at 320 k-points) on 16 vCPUs (Intel Xeon), summing to 5.5 min.", "BoltzTraP2, band interpolation and Boltzmann transport (24 atoms, 8 bands, 313 irreducible k-points): 2 s on 4 vCPUs (AMD EPYC).", "Together these used 88 vCPU-minutes."]}}